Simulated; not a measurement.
{"formula": "Sr2TaMoO6", "space_group": "I4/m", "property": "lattice thermal conductivity", "of": {"temperature_K": 300}, "method": {"name": "harmonic phonons by finite displacements in r²SCAN+U", "program": "Our DFT code for the forces and phonopy 4.13 for the interpolation, with our own scripts for the force constants and sums", "known_error": "In our tests of r²SCAN, 11 of 136 crystals with a measured structure had an imaginary mode, and in 7 crystals whose lowest mode was at 20i to 73i cm⁻¹, VASP's lay within 9 cm⁻¹ of it."}, "notes": ["The values leave out spin–orbit coupling.", "The remaining notes are on the crystal's structure and ground state.", "The gap in r²SCAN+U may be too narrow, but a U on Mo or W can also open a gap in a crystal that is really a metal.", "r²SCAN+U can choose the wrong magnetic order, or give one to a crystal that really has none."], "caution": "Some of these results are doubtful; see the notes after them.", "values": {"conductivity_W_per_m_K": null}, "structure": {"cell": {"a": 5.674, "c": 8.161}, "sites": [["Sr", "4d", 0, 0.5, 0.25], ["Ta", "2a", 0, 0, 0], ["Mo", "2b", 0, 0, 0.5], ["O", "4e", 0, 0, 0.2428], ["O", "8h", 0.194, 0.2902, 0]], "relaxed_in": "r²SCAN+U (U = 2.7 eV on Mo)", "starting_structure": "a calculated one, made by putting other elements into a structure from the Materials Project or the Crystallography Open Database and relaxing it with the learned potential PET-OMat"}, "ground_state": {"method": "r²SCAN+U", "program": "our DFT code", "energy_above_hull_meV_per_atom": 0, "magnetic_order": "antiferromagnetic"}, "notes_on_the_results": {"notes": ["No conductivity was calculated, since the Boltzmann equation needs every phonon to be real.", "There are imaginary modes at 2 of the 4 wavevectors that were calculated. The lowest calculated mode is 53i cm⁻¹ at Γ. It has 89% of its kinetic energy on O and 11% on Sr. O moves furthest. So the crystal would distort at 0 K, unless zero-point motion prevents it. Heat can make such a structure stable, which harmonic phonons can't show.", "The remaining notes are on the crystal's structure and ground state.", "The lowest calculated mixture of competing phases rests on the fitted energy of Mo, with which that metal's compounds are usually off by 0.1 eV for each of its atoms, and seldom by over 0.3. Alloys and other metal-rich compounds of Mo are left out in r²SCAN+U, and one of them might lower the mixture."]}, "run_times": {"this_property": ["Our DFT code, r²SCAN+U single point, 47 runs (spin-polarised): from 12 s (20 atoms, 108 k-points) to 66 s (40 atoms, 54 k-points) on 16 vCPUs (AMD EPYC), summing to 31 min.", "Our DFT code, PBEsol+U single point, 2 runs (20 atoms, spin-polarised): 7 s (36 k-points) and 15 s (150 k-points) on 4 vCPUs (AMD EPYC).", "Our DFT code, PBEsol+U relaxation (20 atoms, 36 k-points, spin-polarised, 5 steps): 8 s on 16 vCPUs (AMD EPYC).", "Our DFT code, PBEsol+U single point with band energies, 2 runs (20 atoms, 150 k-points, spin-polarised): 17 s (bands at 20 k-points) and 19 s (bands at 51 k-points) on 16 vCPUs (AMD EPYC).", "Our DFT code, PBEsol+U DFPT permittivity and Born charges with their ground state (20 atoms, 64 k-points, further k-points of its own for the field's response, spin-polarised): 47 s on 16 vCPUs (AMD EPYC).", "phonopy, phonon spectrum and thermal properties from given force constants (10 atoms): 5 s on 4 vCPUs (Intel Xeon).", "phonopy, phonon density of states from given force constants (10 atoms): 3 s on 4 vCPUs (Intel Xeon).", "Together these used 8.7 vCPU-hours."]}}